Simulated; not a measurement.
{"material": "amorphous Ge₃₃In₁₁Te₅₆", "family": "infrared chalcogenide glasses", "design": {"base": "Te", "second": "In", "second_percent": 11, "third": "Ge", "third_percent": 33, "fourth": null, "fourth_percent": 0}, "nominal_atomic_percent": {"Ge": 33.0, "In": 11.0, "Te": 56.0}, "method": "One cell of this glass, which learned potentials quenched from the melt and DFT then relaxed. One cell's values scatter about the glass's. The melts were cooled under a load, which was chosen to bring six trial glasses near their measured densities. So fast a quench leaves more disorder than a real glass has, and the composition may really crystallise or unmix. The cells were relaxed in r²SCAN+rVV10 at one k-point, without spin, first by VASP and then more tightly by our DFT code, which moved this cell's atoms by up to 0.30 Å. The density, the neighbours, the spectrum and HSE06's levels are our DFT code's, of the cells as it left them. The moduli, the formation energy and any dielectric constant are VASP's, of the cells as VASP had left them. A cell counts as relaxed if no force is over 0.15 eV/Å. A learned potential proposes how the ions follow a strain or a field, and directions in which it slides are pinned. That can leave one cell's modulus a fifth too high. The moduli are Voigt's averages, an upper bound. Neighbours are counted within 0.4 Å of the sum of their covalent radii but not across four-membered rings, and their means are over the atoms. The mean bond length averages each kind of bond's median. The formation energy is from the elements' crystals and molecules, whose runs had their own cutoff and k-meshes, with no correction. The electrons' responses are plain r²SCAN's. The spectrum is our DFT code's, of independent electrons on a 2×2×2 mesh, with the empty bands raised by HSE06's shift. Tauc's line is fitted where α is 100,000 to 400,000 per cm. The index is at 1550 nm, from that spectrum alone. The index leaves out the defects' absorption, below the Tauc gap or under 0.25 eV in r²SCAN. A nearly gapless cell's index can be a fifth from the others'. In plain r²SCAN this cell's gap is 0.52 eV at Γ, but 0.33 eV on the spectrum's mesh, so a gap at Γ overstates its band gap.", "check_against_measurements": {"summary": "Against measurements on chalcogenide films and glasses, this method's mean error, and its root-mean-square error in a change, were: density 3% low and 4% (32 cases, and 1 with no value); Young's modulus 14% low and 20% (32 cases); index 7% high and 11% (18 cases); dielectric constant κ 4% high and 24% (8 cases, and 2 with no value); Tauc gap 22% low and 29% (27 cases). Over amorphous materials of all sorts, they were 1% high and 2% for 50 bond lengths, and 1% high and 13% for 53 coordination numbers. Between like materials the Tauc gap did no better than predicting no change. There were too few cases to judge dielectric constant κ. No formation energy or thermal conductivity was compared. The check didn't have our DFT code's relaxation, spectra and levels, so the errors with those are untested.", "properties": {"density": {"bar": "met", "least_change_taken_as_resolved": "10%"}, "Young's modulus": {"bar": "missed, with an error in a change of 20%, against a bar of 13% and 44% for predicting no change", "least_change_taken_as_resolved": "22%"}, "refractive index": {"bar": "missed, with an error in a change of 11%, against a bar of 3.5% and 22% for predicting no change", "least_change_taken_as_resolved": "13%"}, "mean bond length": {"bar": "missed, with an error in a change of 2.7% among films, against a bar of 2% and 22% for predicting no change", "least_change_taken_as_resolved": "4%"}, "mean coordination number": {"bar": "missed, with an error in a change of 13% (15% among films), against a bar of 10% and 69% for predicting no change", "least_change_taken_as_resolved": "17%"}}, "failed": {"Tauc gap, between like materials": "an error in a change of 29%, against a bar of 9% and 24% for predicting no change"}}, "atoms_in_the_cell": {"Ge": 34, "In": 12, "Te": 57}, "density_g_per_cm3": 5.525, "youngs_modulus_gpa": null, "mean_coordination": 3.029, "mean_bond_length_angstrom": 2.757, "formation_energy_ev_per_atom": -0.046, "static_dielectric_constant": null, "refractive_index": null, "tauc_gap_ev": 0.634, "bulk_modulus_gpa": null, "shear_modulus_gpa": null, "electronic_dielectric_constant": null, "hse06_gap_between_levels_at_gamma_ev": 0.785, "failures": [], "structure_from_the_learned_potential": {"cubic_cell_side_angstrom": 14.863, "positions_angstrom": {"Ge": [[9.878, 3.872, 6.176], [3.057, 14.674, 3.002], [2.667, 9.475, 4.91], [4.209, 9.83, 10.982], [5.905, 9.141, 0.73], [1.016, 2.717, 4.544], [9.571, 14.845, 7.705], [7.682, 0.961, 11.991], [0.716, 9.069, 8.268], [10.579, 7.436, 8.114], [14.771, 12.271, 6.148], [6.654, 9.434, 7.43], [4.389, 9.85, 8.439], [1.526, 14.094, 11.57], [11.99, 7.203, 13.042], [3.919, 3.682, 1.746], [1.957, 9.814, 12.327], [3.295, 1.117, 5.104], [11.128, 2.96, 0.282], [7.646, 12.291, 1.186], [1.27, 6.092, 12.499], [4.041, 5.702, 5.677], [9.498, 7.377, 5.712], [11.706, 14.145, 14.532], [3.787, 12.308, 2.71], [8.0, 10.43, 4.308], [6.953, 1.173, 3.819], [12.726, 4.932, 1.05], [8.635, 5.461, 14.207], [10.631, 11.018, 14.138], [1.784, 1.68, 9.335], [14.421, 9.927, 11.485], [14.759, 12.295, 3.571], [6.836, 9.343, 13.212]], "In": [[12.56, 5.58, 4.291], [4.453, 6.601, 14.073], [10.69, 11.082, 6.708], [13.77, 1.824, 11.556], [5.991, 2.119, 7.713], [4.619, 3.159, 11.344], [1.191, 6.056, 3.264], [11.172, 13.678, 3.427], [8.934, 10.597, 10.096], [9.044, 4.014, 9.565], [12.693, 3.727, 7.62], [14.445, 13.858, 14.608]], "Te": [[11.255, 1.426, 12.848], [14.453, 7.621, 10.136], [7.474, 4.517, 7.257], [3.776, 3.597, 8.729], [7.349, 3.711, 11.787], [3.678, 7.288, 3.41], [5.538, 7.559, 11.639], [7.287, 0.235, 9.365], [3.814, 14.097, 10.176], [4.69, 3.352, 4.398], [5.601, 14.81, 5.907], [1.166, 1.243, 13.237], [4.911, 0.533, 12.431], [0.506, 14.722, 2.549], [5.086, 11.088, 4.58], [1.395, 5.024, 5.965], [1.7, 10.706, 2.39], [2.982, 7.798, 7.714], [12.032, 12.075, 12.076], [9.422, 9.096, 12.608], [13.184, 2.799, 4.91], [14.294, 14.329, 9.996], [8.592, 3.153, 0.779], [8.337, 9.791, 1.616], [13.496, 9.307, 13.913], [10.757, 9.363, 4.477], [12.179, 13.431, 6.145], [9.711, 5.354, 3.902], [10.765, 6.782, 0.596], [14.724, 3.733, 9.685], [3.149, 4.186, 13.52], [12.951, 6.471, 6.951], [1.409, 0.601, 6.898], [13.793, 7.465, 2.622], [12.073, 1.002, 1.855], [9.995, 13.225, 10.599], [11.607, 9.798, 8.991], [1.206, 11.39, 9.374], [14.43, 9.577, 5.957], [9.342, 1.441, 5.298], [3.131, 11.869, 7.318], [13.797, 4.999, 13.396], [6.145, 11.463, 11.765], [10.908, 5.919, 10.29], [1.166, 3.627, 1.847], [8.721, 13.09, 13.869], [4.443, 1.078, 1.245], [6.904, 7.97, 5.211], [6.613, 6.41, 0.989], [12.654, 11.666, 2.095], [10.936, 1.905, 9.06], [8.321, 13.431, 3.466], [7.941, 11.741, 7.286], [5.123, 12.322, 0.467], [7.898, 8.016, 9.162], [2.007, 7.983, 14.434], [1.951, 12.239, 13.491]]}}, "structure_relaxed_by_dft": {"cubic_cell_side_angstrom": 14.951, "positions_angstrom": {"Ge": [[9.996, 3.885, 6.177], [3.011, 14.871, 3.349], [2.695, 9.583, 4.84], [4.207, 9.972, 11.008], [5.905, 9.123, 0.745], [1.021, 2.747, 4.601], [9.552, 0.03, 7.64], [7.743, 0.903, 11.836], [0.759, 9.142, 8.284], [11.014, 7.418, 8.129], [14.726, 12.276, 6.147], [6.671, 9.626, 7.504], [4.385, 9.968, 8.464], [1.573, 14.067, 11.766], [12.158, 7.361, 13.179], [4.145, 3.731, 1.764], [1.945, 9.873, 12.347], [3.189, 1.404, 5.399], [11.118, 2.938, 0.258], [7.603, 12.282, 1.285], [1.324, 5.978, 12.463], [4.235, 5.911, 5.52], [9.261, 7.257, 6.073], [11.855, 14.192, 14.709], [3.684, 12.502, 2.827], [8.041, 10.463, 4.396], [6.748, 1.31, 3.601], [12.834, 4.901, 1.04], [8.75, 5.506, 14.175], [10.571, 11.098, 14.343], [1.706, 1.413, 9.313], [14.47, 10.1, 11.571], [14.713, 12.371, 3.578], [6.838, 9.475, 13.284]], "In": [[12.576, 5.696, 4.489], [4.548, 6.553, 13.892], [10.681, 11.112, 6.854], [13.881, 1.829, 11.79], [6.128, 2.232, 7.415], [4.692, 3.078, 11.181], [1.206, 6.083, 3.359], [11.114, 13.785, 3.419], [9.349, 10.41, 10.27], [9.163, 4.099, 9.632], [12.795, 3.589, 7.686], [14.579, 13.993, 14.77]], "Te": [[11.33, 1.401, 12.957], [14.718, 7.733, 10.28], [7.625, 4.676, 7.355], [3.772, 3.376, 8.579], [7.389, 3.689, 11.796], [3.633, 7.443, 3.29], [5.624, 7.726, 11.577], [7.218, 0.306, 9.22], [3.82, 14.047, 10.274], [5.445, 3.89, 4.175], [5.566, 0.008, 5.736], [1.25, 1.196, 13.395], [4.953, 0.498, 12.429], [0.464, 14.774, 2.606], [5.014, 11.238, 4.641], [1.581, 5.033, 5.991], [1.632, 10.831, 2.439], [3.016, 7.862, 7.716], [11.97, 12.199, 12.3], [9.447, 9.078, 12.814], [13.213, 2.873, 4.945], [14.364, 14.347, 10.293], [8.561, 3.171, 0.638], [8.321, 9.769, 1.71], [13.652, 9.443, 14.068], [10.609, 9.276, 4.745], [12.168, 13.428, 6.132], [9.807, 5.427, 3.957], [10.872, 6.762, 0.593], [14.817, 3.566, 9.748], [3.319, 4.111, 13.438], [13.314, 6.353, 7.148], [1.245, 0.318, 6.902], [13.857, 7.414, 2.677], [12.098, 1.071, 1.937], [9.958, 13.137, 10.639], [11.922, 9.86, 9.05], [1.158, 11.528, 9.306], [14.484, 9.535, 5.983], [9.238, 1.51, 5.337], [3.197, 12.038, 7.354], [13.866, 5.06, 13.449], [6.09, 11.588, 11.888], [10.961, 6.033, 10.428], [1.358, 3.645, 1.952], [8.63, 13.015, 14.005], [4.526, 1.052, 1.522], [6.665, 8.203, 5.282], [6.634, 6.447, 0.809], [12.608, 11.808, 2.026], [10.938, 1.882, 9.116], [8.264, 13.522, 3.492], [7.955, 11.92, 7.254], [5.095, 12.416, 0.598], [8.1, 8.171, 9.053], [2.119, 7.95, 14.337], [1.961, 12.286, 13.714]]}}, "structure_as_vasp_had_left_it": {"cubic_cell_side_angstrom": 14.96, "positions_angstrom": {"Ge": [[10.025, 3.846, 6.116], [3.035, 14.881, 3.378], [2.702, 9.586, 4.871], [4.225, 9.973, 11.026], [5.9, 9.123, 0.761], [1.039, 2.745, 4.6], [9.635, 0.005, 7.702], [7.758, 0.973, 11.925], [0.752, 9.136, 8.28], [10.819, 7.539, 8.211], [14.757, 12.271, 6.147], [6.704, 9.558, 7.522], [4.414, 9.938, 8.469], [1.573, 14.057, 11.772], [12.115, 7.433, 13.127], [4.147, 3.722, 1.753], [1.942, 9.876, 12.361], [3.211, 1.401, 5.442], [11.097, 2.984, 0.219], [7.625, 12.28, 1.305], [1.312, 6.013, 12.432], [4.23, 5.885, 5.54], [9.347, 7.148, 5.912], [11.862, 14.237, 14.726], [3.714, 12.5, 2.863], [8.087, 10.413, 4.377], [6.768, 1.274, 3.629], [12.843, 4.95, 0.985], [8.692, 5.523, 14.131], [10.576, 11.069, 14.381], [1.713, 1.376, 9.319], [14.479, 10.125, 11.537], [14.729, 12.392, 3.575], [6.859, 9.445, 13.318]], "In": [[12.572, 5.671, 4.445], [4.48, 6.571, 13.994], [10.736, 11.082, 6.802], [13.893, 1.841, 11.774], [6.179, 2.183, 7.488], [4.652, 3.076, 11.203], [1.204, 6.091, 3.359], [11.125, 13.854, 3.424], [9.171, 10.639, 10.2], [9.167, 4.131, 9.601], [12.861, 3.655, 7.699], [14.588, 14.003, 14.777]], "Te": [[11.326, 1.429, 12.941], [14.663, 7.742, 10.259], [7.641, 4.657, 7.299], [3.781, 3.33, 8.567], [7.356, 3.748, 11.753], [3.644, 7.449, 3.309], [5.58, 7.701, 11.661], [7.301, 0.278, 9.3], [3.839, 14.05, 10.296], [5.429, 3.872, 4.172], [5.577, 14.948, 5.776], [1.262, 1.192, 13.384], [4.951, 0.496, 12.468], [0.489, 14.794, 2.611], [5.063, 11.211, 4.662], [1.567, 5.046, 6.002], [1.654, 10.844, 2.455], [3.017, 7.844, 7.725], [12.019, 12.144, 12.354], [9.464, 9.152, 12.74], [13.244, 2.867, 4.963], [14.372, 14.345, 10.287], [8.519, 3.146, 0.537], [8.338, 9.751, 1.708], [13.646, 9.504, 14.053], [10.677, 9.242, 4.676], [12.199, 13.434, 6.126], [9.815, 5.314, 3.805], [10.853, 6.784, 0.526], [14.89, 3.584, 9.748], [3.275, 4.116, 13.457], [13.158, 6.419, 7.119], [1.254, 0.28, 6.906], [13.858, 7.417, 2.637], [12.096, 1.123, 1.92], [10.023, 13.301, 10.799], [11.837, 9.964, 9.124], [1.184, 11.528, 9.298], [14.503, 9.522, 5.967], [9.252, 1.438, 5.365], [3.241, 12.026, 7.357], [13.839, 5.11, 13.381], [6.13, 11.577, 11.919], [10.968, 6.044, 10.454], [1.353, 3.64, 1.949], [8.661, 13.038, 14.04], [4.546, 1.036, 1.535], [6.778, 8.129, 5.295], [6.627, 6.437, 0.849], [12.61, 11.854, 2.014], [10.99, 1.944, 9.104], [8.271, 13.519, 3.518], [8.0, 11.863, 7.354], [5.114, 12.416, 0.626], [8.023, 8.172, 9.217], [2.027, 7.956, 14.379], [1.962, 12.281, 13.731]]}}, "notes_on_the_results": {"why_null": "Values of refractive_index that aren't known to be sound are left out. Values of youngs_modulus_gpa, bulk_modulus_gpa, shear_modulus_gpa, electronic_dielectric_constant and static_dielectric_constant that aren't known to be sound are left out."}, "run_times": ["melt and quench on a learned NEP in LAMMPS, and an anneal on PET-MAD-S 1.6, 6 runs (96 to 103 atoms): 683 to 1,848 s each on 4 vCPUs (AMD EPYC).", "r²SCAN+rVV10 relaxation in our DFT code, 6 runs (96 to 103 atoms): 104 to 230 s each on 8 vCPUs (AMD EPYC, Intel Xeon).", "r²SCAN optical spectrum and HSE06 levels in our DFT code, 6 runs (96 to 103 atoms): 108 to 215 s each on 16 vCPUs (AMD EPYC, Intel Xeon)."]}